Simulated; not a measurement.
{"formula": "Cu2GaAlSe4", "space_group": "I-42m", "property": "point defect", "of": {"defect": "Si on Ga's site"}, "method": {"name": "r²SCAN supercell at one k-point, searched from several starting structures in PBEsol, corrected for its size, and set against HSE06's band edges", "program": "VASP 6.6.1, with our DFT code for the band edges and the permittivity, and pydefect 0.10.1 for the correction"}, "notes": ["Charges from +1 to −1 were calculated, in a supercell of 48 atoms whose images lie 10.4 Å apart. There, at one mean-value k-point, away from Γ, VASP relaxed eleven defect structures with PBEsol, and then, with r²SCAN, the best at each charge that the defect held. A relaxation stops, often at its first step in the second functional, once it is predicted to gain under 4 meV more in the first or 8 meV in the second, and that gain is counted. One that runs out of steps may have up to 50 meV left. The size correction (after Kumagai and Oba) uses a static permittivity of 9.9 to 10.7 by axis.", "Only the nearest neighbours are listed, so longer bonds may be left out.", "The remaining notes are on the crystal's structure and ground state.", "r²SCAN puts Cu's and Ag's filled d levels too high, so such a compound's gap is typically 0.6 to 1.1 eV too narrow, and can close."], "structure": {"cell": {"a": 5.542, "c": 11.294}, "sites": [["Cu", "4d", 0, 0.5, 0.25], ["Ga", "2a", 0, 0, 0], ["Al", "2b", 0, 0, 0.5], ["Se", "8i", 0.2481, 0.2481, 0.3728]], "relaxed_in": "r²SCAN", "starting_structure": "a calculated one from the Alexandria database"}, "values": {"host_band_gap_eV": 1.37, "stable_charges": [1, 0], "transition_levels": [{"charges": "+1/0", "above_valence_band_eV": 1.35, "below_conduction_band_eV": 0.02, "kind": "shallow donor"}], "formation_energy_with_fermi_level_at_valence_band_top_eV": {"+1": 0.04, "0": 1.39, "-1": 2.9}, "formation_energy_with_fermi_level_in_mid_gap_eV": 0.73, "growth_for_these_energies": {"favours_the_defect": "most", "chemical_potentials_from_elements_at_0_K_eV": {"Si": -0.3, "Ga": -1.02}, "in_equilibrium_with": ["the phases into which the crystal would decompose, in its place", "solid CuGaSe₂ from the Materials Project", "solid Cu₄Si from our own calculations", "solid SiSe₂ from the Materials Project", "solid Cu₃SiSe₄ from OQMD"]}}, "ground_state": {"method": "r²SCAN", "program": "our DFT code", "energy_above_hull_meV_per_atom": 13, "magnetic_order": "none"}, "notes_on_the_results": {"notes": ["Aligned by the mean electrostatic potential, HSE06's valence-band top lies 0.63 eV below r²SCAN's, and its conduction-band bottom 0.12 eV above r²SCAN's, whose gap is 0.62 eV with the supercell's settings. Unless it is said below, a deep level stays put while those edges move, so its depth changes by that edge's shift.", "The level (+1/0) is shallow: no deeper state of its electron was found by a search that began in PBEsol, and a hydrogen-like model with a calculated band mass of 0.14 free-electron masses binds it by roughly 0.018 eV. No negative state was found to be stable in the gap (though the crossing (+1/−1) lies only 0.06 eV inside the conduction band).", "At a charge of +1, it has 4 Se at 2.34 Å, where Ga had 4 Se at 2.44 Å.", "At a charge of −1 it or the atoms near it can rearrange, but the best such structure that was found misses being stable by 0.14 eV where it comes nearest: it has 3 Se at 2.49 Å, 2 Cu at 2.66 to 2.72 Å and 1 Al at 2.77 Å, where Ga had 4 Se at 2.44 Å (of which 1 Se is now 3.96 Å away), and lies 1.6 Å off the site.", "These energies put the crystal 13 meV per atom above its competing phases of other formulas, which is within the functional's error, so it is taken as level with them, which narrows the chemical potentials' range or fixes them.", "The remaining notes are on the crystal's structure and ground state.", "Another structure of this formula, one from the Materials Project in space group I-4, lies 12 meV per atom below the crystal."], "on_the_method": {"known_error": "Twenty donors' levels were 0.15 eV from measured ones on average, but the seven deeper than 0.1 eV were 0.4 off and the worst 1.4; formation energies were 0.5 eV off for Schottky and Frenkel pairs, nearly all in halides, and a like calculation of neutral oxygen vacancies was 0.8 eV off."}}, "run_times": {"this_property": ["Our DFT code, r²SCAN single point (8 atoms, 75 k-points): 7 s on 4 vCPUs (AMD EPYC).", "Our DFT code, HSE06 single point with band energies (8 atoms, 5×5×5 k-mesh, bands at 1 k-point): 75 s on 16 vCPUs (AMD EPYC).", "Our DFT code, r²SCAN single point with band energies (8 atoms, 147 k-points, bands at 4 k-points): 8 s on 4 vCPUs (AMD EPYC).", "Our DFT code, r²SCAN DFPT Γ-point phonons, permittivity and Born charges with their ground state (8 atoms, 245 k-points, further k-points of its own for the field's response): 2.5 min on 16 vCPUs (Intel Xeon).", "pydefect, finite-size charge corrections, 11 runs: 2 s each on 4 vCPUs (AMD EPYC), summing to 22 s.", "Its runs, timed or not, include those on the perfect crystal, and any on an element, but not those behind its hull of competing phases."]}}